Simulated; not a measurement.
{"formula": "Ca2AgAuSb2", "space_group": "Pm", "property": "band gap", "method": {"name": "HSE06, without phonons or spin–orbit coupling, but for the values that name the coupling", "program": "dft", "known_error": "In our tests on 80 compounds of Cu or Ag, HSE06 missed the measured gap by 0.35 eV on average, and was usually too narrow."}, "notes": ["The change that spin–orbit coupling makes to the gap is from HSE06 made self-consistent with it."], "caution": "Some of these results are doubtful; see the notes after them.", "structure": {"cell": {"a": 8.261, "b": 4.768, "c": 15.818, "beta": 100.03}, "sites": [["Ca", "1a", 0, 0, 0], ["Ca", "1a", 0.2485, 0, 0.7498], ["Ca", "1a", 0.4979, 0, 0.4986], ["Ca", "1a", 0.7486, 0, 0.2493], ["Ca", "1b", 0.246, 0.5, 0.2484], ["Ca", "1b", 0.4951, 0.5, 0.9969], ["Ca", "1b", 0.7462, 0.5, 0.7486], ["Ca", "1b", 0.9968, 0.5, 0.4995], ["Ag", "1a", 0.4346, 0, 0.3109], ["Ag", "1a", 0.6842, 0, 0.0609], ["Ag", "1a", 0.9349, 0, 0.8116], ["Ag", "1b", 0.9352, 0.5, 0.312], ["Au", "1a", 0.1867, 0, 0.5631], ["Au", "1b", 0.1866, 0.5, 0.0615], ["Au", "1b", 0.4344, 0.5, 0.8096], ["Au", "1b", 0.6839, 0.5, 0.5624], ["Sb", "1a", 0.1227, 0, 0.3744], ["Sb", "1a", 0.373, 0, 0.1238], ["Sb", "1a", 0.6225, 0, 0.8735], ["Sb", "1a", 0.8726, 0, 0.6239], ["Sb", "1b", 0.1221, 0.5, 0.8739], ["Sb", "1b", 0.3721, 0.5, 0.6237], ["Sb", "1b", 0.6221, 0.5, 0.3736], ["Sb", "1b", 0.8719, 0.5, 0.1237]], "relaxed_in": "r²SCAN+rVV10", "starting_structure": "a calculated one from the Open Quantum Materials Database"}, "values": {"band_gap_eV": 0.1, "gap_type": "direct", "valence_top_at": "Γ", "conduction_bottom_at": "Γ", "least_direct_gap_eV": 0.1, "band_gap_with_spin_orbit_eV": 0.0}, "ground_state": {"method": "r²SCAN+rVV10", "program": "dft", "energy_above_hull_meV_per_atom": 43, "band_gap_eV": 0.0, "band_gap_with_spin_orbit_eV": 0.0, "magnetic_order": "none"}, "notes_on_the_results": {"notes": ["With the coupling, any gap is under 0.05 eV.", "The remaining notes are on the crystal's structure and ground state.", "The ground state's bands, in r²SCAN+rVV10, touch or overlap only slightly, and that functional can close a real gap."]}, "run_times": {"this_property": ["HSE06 single point with band energies, 7 runs (24 atoms): from 55 s (18 k-points, bands at 4 k-points) to 79 s (30 k-points, bands at 3 k-points) on 32 vCPUs (AMD EPYC), summing to 8.3 min.", "HSE06 single point with band energies, 3 runs (24 atoms, 6 k-points): from 44 s (bands at 3 k-points) to 82 s (bands at 5 k-points) on 16 vCPUs (AMD EPYC), summing to 3.2 min.", "HSE06+SOC single point with band energies (24 atoms, 18 k-points, bands at 1 k-point): 7.4 min on 16 vCPUs (Intel Xeon).", "Together these used 7.3 vCPU-hours."]}}